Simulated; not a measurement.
{"formula": "Fe2Mo3O8", "space_group": "P6_3mc", "property": "relaxed structure and ground state", "method": {"name": "revPBE", "program": "dft", "in_general": "The crystal is relaxed with density functional theory in a plane-wave PAW code, using revPBE, a GGA functional, with spin. DFT starts from a learned potential's guess (PET-MAD or PET-OMat) where that lies near the starting structure, and from the starting structure too where the guess goes far. A few collinear magnetic orders are tried wherever a moment survives, and the relaxation keeps the starting symmetry unless such an order lowers it. All this is at 0 K, for perfectly ordered crystals, without zero-point energy, spin–orbit coupling, a Hubbard U or long-range dispersion forces.", "caveats": ["The ground state's runs didn't search the filling of the open d or f shell, so a state of lower energy, perhaps with a gap, may have been missed."]}, "structure": {"cell": {"a": 5.84, "c": 10.061}, "sites": [["Fe", "2b", "1/3", "2/3", 0], ["Fe", "2b", "1/3", "2/3", 0.4271], ["Mo", "6c", 0.1448, 0.8552, 0.697], ["O", "2a", 0, 0, 0.0569], ["O", "2b", "1/3", "2/3", 0.8015], ["O", "6c", 0.1688, 0.8312, 0.3138], ["O", "6c", 0.4894, 0.5106, 0.5785]], "relaxed_in": "revPBE", "starting_structure": "a measured one from the Crystallography Open Database", "before_relaxation": {"space_group": "P6_3mc", "cell": {"a": 5.781, "c": 10.06}, "sites": [["Fe", "2b", "1/3", "2/3", 0], ["Fe", "2b", "1/3", "2/3", 0.4384], ["Mo", "6c", 0.146, 0.854, 0.7004], ["O", "2a", 0, 0, 0.0581], ["O", "2b", "1/3", "2/3", 0.8018], ["O", "6c", 0.1665, 0.8335, 0.3152], ["O", "6c", 0.4872, 0.5128, 0.5859]]}}, "values": {"volume_Å3_per_atom": 11.43, "density_g_per_cm3": 5.9, "formation_energy_eV_per_atom": -1.497, "band_gap_eV": 0.0, "magnetic_order": "antiferromagnetic", "net_spin_moment_μB_per_formula_unit": 0.0, "largest_atomic_spin_moment_μB": 3.37}, "measured": ["Measured at an unlisted temperature: a = 5.781 Å and c = 10.060 Å (Kanazawa and Sasaki, Acta Crystallographica C, 1986; COD 9007714). The relaxed volume is 2.1% larger. In the measured cell, the relaxed fractional coordinates put every atom within 0.08 Å of its measured place."], "notes_on_the_results": {"notes": ["Relaxed Fe₂Mo₃O₈: space group P6_3mc, 26 atoms in the primitive cell, 11.43 Å³ per atom, 5.90 g/cm³", "Neighbours: Fe1 has 4 O (3 at 1.96 and 1 at 2.00 Å) [FeO₄ tetrahedron, angles 105 to 114°]. Fe2 has 6 O (3 at 2.02 and 3 at 2.19 Å) [FeO₆ octahedron, angles 77 to 95°]. Mo has 6 O at 1.99 to 2.18 Å and 2 Mo at 2.54 Å [MoO₆ octahedron, angles 79 to 101°]. O1 has 3 Mo at 2.03 Å. O2 has 1 Fe at 2.00 Å and 3 Mo at 2.18 Å. O3 has 2 Mo at 1.99 Å and 1 Fe at 2.02 Å. O4 has 2 Fe at 1.96 and 2.19 Å and 2 Mo at 2.13 Å. The shortest Fe–Mo distance is 3.32 Å and Fe–Fe 3.45 Å.", "DFT ends in this structure both from the starting structure and from a learned potential's guess.", "Formation energy: −1.497 eV per atom, from ferromagnetic bcc Fe (space group Im-3m), bcc Mo (space group Im-3m) and O₂ molecules.", "Magnetism: undecided, since the lowest states are too close to rank with confidence. One has a net moment of 8.0 μB per formula unit, and the results here are for another, which is antiferromagnetic, with no net moment. Spins are opposed in all of the Fe1–Fe2 pairs at 3.45 Å and in none at 4.30 Å. The spins form alternating (100) layers, 1.7 to 3.4 Å apart. The moments within atomic spheres, whose radii are about 0.4 of each atom's shortest bond and so grow with it, are Fe1 ±3.29, Fe2 ±3.37, Mo ±0.07, O2 ±0.06, O3 ±0.04, O4 ±0.05 μB.", "This is the lowest state found from 16 collinear starts. On the structure relaxed from parallel spins, rougher runs with fewer k-points give the states these energies in meV per Fe, by the share of Fe1–Fe2 pairs that are opposed: parallel, 0; this order (all at 3.44 Å, none at 4.36 Å and all at 6.77 Å), +5.9; all at 3.44 Å, all at 4.36 Å and all at 6.77 Å, +9.6; 1/3 at 3.44 Å, none at 4.36 Å and 2/3 at 6.77 Å, +11.9. With each relaxed and with the full k-points, this state lies 1.7 meV per Fe below parallel spins. The list leaves out further states, from +12.6 up.", "The Fe ions lie on a symmetry axis with their d level partly filled. Uniform strains that split it led to no clearly lower state, but no run started from a Jahn–Teller distortion that alternates from ion to ion. So revPBE could have missed a gap that needs such a distortion, or an order of the orbitals or charges.", "Band gap (revPBE): none, or under 0.05 eV, as the valence and conduction bands touch or nearly do. The density of states at the Fermi level, averaged over about 0.1 eV, is 0.89 per eV per atom."]}, "run_times": {"this_calculation": ["revPBE single point (26 atoms, 48 k-points, spin-polarised): 74 s on 4 vCPUs (AMD EPYC).", "revPBE relaxation, 7 runs (26 atoms, spin-polarised): from 21 s (75 k-points, 6 steps) to 4.5 min (144 k-points, 9 steps) on 16 vCPUs, summing to 11 min.", "revPBE single point, 15 runs (26 atoms): from 12 s (75 k-points, light settings) to 61 s (75 k-points, spin-polarised, light settings) on 4 vCPUs, summing to 8.7 min.", "revPBE single point, 10 runs (spin-polarised): from 11 s (26 atoms, 75 k-points, light settings) to 17 min (104 atoms, 36 k-points, light settings) on 16 vCPUs (AMD EPYC), summing to 22 min.", "revPBE single point with band energies (26 atoms, 405 k-points, bands at 125 k-points, spin-polarised): 58 s on 16 vCPUs (AMD EPYC).", "Together these used 9.8 vCPU-hours."]}}